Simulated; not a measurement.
{"reaction": "[SiO₂(OH)₂]²⁻ + C₆H₆O₂ ⇌ [SiO(C₆H₄O₂)(OH)₂]²⁻ + H₂O", "what": "Exchange of hydroxide, oxide or water for C₆H₆O₂, to give Si(IV) with 1 × catecholate, at a net charge of −2", "ligand": {"name": "catecholate", "as_a_neutral_molecule": "C₆H₆O₂", "SMILES_without_its_movable_protons,_and_with_its_donors_numbered": "[O-:1]c1ccccc1[O-:2]"}, "about": "An equilibrium in water at 25 °C and infinite dilution, of the sort that decides what wet etches, cleans and polishes dissolve and keep in solution. A complex here has one central atom, and is given in its lowest form found, with whatever number of bound waters that has. Ions and ligands are crossed to fill series, so many of these species would really precipitate, polymerise or react further, or form too slowly to be seen, and none of that is considered.", "series": ["Exchange of hydroxide, oxide or water for C₆H₆O₂, to give M(IV) with 1 × catecholate, at a net charge of −2", "Exchange of hydroxide, oxide or water for L, with a charge of 0, to give Si(IV) with 1 × L, at a net charge of −2", "Exchange of hydroxide, oxide or water for C₆H₆O₂, to give Si(IV) with n × catecholate, at a net charge of −2", "Exchange of hydroxide, oxide or water for C₆H₆O₂, to give Si(IV) with 1 × catecholate, at a net charge of q"], "method": {"solvent": "There are two models of the water, both inside a continuum. The fuller one gives each solute 12 explicit outer waters, beyond any that are bound to its centre. The other has no outer waters. The continuum has no hydrogen bonds, and hydrates small or highly charged ions too weakly, so without outer waters a reaction that neutralises charge is often too favourable by many powers of ten.", "structures": "The learned potential OrbMol-v2, with a cheap continuum and corrections from DFT, searched the number of bound waters, the donors, the protons' places, the shape and the conformation. The lowest forms were then relaxed in B3LYP-D4 by PySCF, in C-PCM water with SMD's radii, with def2-SVP on H to F, def2-TZVP on heavier atoms (less the main groups' f functions), and diffuse functions on N, chalcogens and halogens. They were ranked by their free energy in ωB97M-V, the main method, less 8 kJ/mol for each bound water, which is our estimate of its gain from outer waters. The lowest was given outer waters, as were any close second and any likely form with one or two more bound waters, which may last only among outer ones. The lowest of those was then taken, by that method and the potential's vibrations, or by DFT's own where those were in doubt. It's used in every method. The model with no outer waters uses the form from which that cluster was begun, which needn't be its own lowest. Except under its clusters, a species is described below as it is with no outer waters.", "outer_waters": "The learned potential searched about 250 arrangements of the outer waters on that form, and B3LYP-D4 relaxed the whole of the likeliest cluster in which the solute keeps its protons and ligands. Its vibrations are from one-sided differences of DFT's forces, less the potential's estimate of their anharmonic error. A solute X has the chemical potential of X(H₂O)₁₂, less that of (H₂O)₁₂ at a twelfth of the liquid's concentration. One minimum so stands for the liquid's many arrangements. Bound waters may come off as it relaxes, which leaves more than 12 outer ones, and those further ones are subtracted at water's own chemical potential. The solute's conformation isn't searched again among the waters, so it may keep an inner hydrogen bond that they would really open. A free ligand, or an ion with only water's ligands, usually has the mean of two or three independent searches. Any CCSD(T) value with outer waters is ωB97M-V's, plus what CCSD(T) changes in the reaction without them, in which each proton is for this counted as H₃O⁺ less H₂O. There is none if a species has another form among the waters.", "free_energies": "All methods share the terms for nuclear motion: a rigid rotor with B3LYP-D4's unscaled harmonic vibrations, from differences of its forces, with Grimme's free-rotor entropy for modes under about 100 cm⁻¹. Small imaginary wavenumbers, which waters' nearly free turns often give, count as real. The terms include the spin's multiplicity and the symmetry number, which for a complex and its clusters is that of its donors on the nearest ideal polyhedron, halved if it's chiral and its ligand isn't. A linear complex has the whole molecule's, if that is larger. Other forms, conformers and orbital degeneracy aren't counted. Solutes are at 1 mol/L, and water is the pure liquid.", "energies": "Final energies are single points by PySCF, in the def2-TZVPD basis with density fitting, in SMD's continuum of water at 25 °C, with SMD18's radii for Br and I and at least 2 Å for each metal. Elements past Kr have def2's scalar-relativistic core potentials, and there is no other relativity, no spin–orbit coupling and no counterpoise correction. The second continuum is C-PCM, with 1.2 times the van der Waals radii (1.32 Å for H, and at least 2.4 Å for metals) and no surface tensions. The values in a vacuum are on the same structures. There most ions with two or more negative charges don't bind their last electrons, which only the basis holds in. CCSD(T) is a composite estimate of its basis limit in a vacuum, with ωB97M-V's solvation energy added: Hartree–Fock in quadruple zeta, MP2's correlation extrapolated from triple and quadruple zeta (both by PySCF), and Psi4's DLPNO-CCSD(T) less its local MP2 in triple zeta, with its normal cut-offs, but for a tight one on pairs and looser ones on triples. The bases are jun-cc-pV(n+d)Z for H, B to F and Al to Cl, cc-pwCVnZ for the d block, and aug-cc-pwCVnZ less its highest diffuse shell for the heavier p block, with core potentials from Cu on. The d block's outer cores and the heavier p block's d shells are correlated, and other cores are frozen. On 14 small reactions of ours, the local approximation was 0.014 eV (0.6% of their mean size) from canonical CCSD(T) on average, and at most 0.04 eV (3%), and bound every complex a little too weakly.", "water": "With outer waters, a water molecule's chemical potential is the step from (H₂O)₁₂ to (H₂O)₁₃, by the means of about 16 searches of each. Without them, it's that of one molecule in the continuum, at 55.34 mol/L.", "properties": "Charges, spins and Wiberg's bond orders are of ωB97M-V's orbitals in SMD, in intrinsic atomic orbitals that are built on the free atoms' Hartree–Fock orbitals. The frontier levels are that calculation's too, where the lowest empty one is often a diffuse state, and the dipole is about the centre of mass.", "tests": "Of 464 species that were searched again with twice the starts, 13 came out over 14 kJ/mol lower with outer waters, which is 2.5 powers of ten in a constant, and 13 as much higher. The largest fall was 25 kJ/mol. Of 925 searches of outer waters on ions that had several, 1 ended over 25 kJ/mol above their middle one, or the lower of two. Such a stray is left out, but wouldn't be noticed in a complex with a ligand, which nearly always has only one. In 189 reactions with no outer waters, ωB97M-V/def2-QZVPPD was 2.9 kJ/mol from the main method on average (4.2% of their free energies' mean size). In 189 reactions with no outer waters, ωB97M-V by Psi4 was 0.9 kJ/mol from the main method on average (1.3% of their free energies' mean size).", "runs": "The runs below include those on rival forms, whose warnings needn't apply to the forms that are used."}, "results": [{"model": "with 12 outer waters", "equation": "[SiO₂(OH)₂]²⁻ + C₆H₆O₂ ⇌ [SiO(C₆H₄O₂)(OH)₂]²⁻ + H₂O", "known_error": "We found too few measured constants of this sort to check it. As a rough guide, this is the check of our binding constants. Against 553 binding constants that were measured, or follow from measured constants, ωB97M-V's values with 12 outer waters were 2.5 powers of ten off on average (50% of their mean size), with a mean error of +1.8.", "scatter": "Independent searches of one solute's outer waters scatter by about 6 kJ/mol, which here is a standard deviation of about 1.3 in the value.", "log₁₀ K of exchange": {"ωB97M-V": 0.9, "PBE0-D3(BJ)": 1.8, "r²SCAN-D4": 0.4, "CCSD(T)": 1.6}, "agreement": "The 4 methods agree in sign, and span 1.4. They share the structures and the model of the water, whose errors aren't in that spread."}, {"model": "with no outer waters", "equation": "[SiO₂(OH)₂]²⁻ + C₆H₆O₂ ⇌ [SiO(C₆H₄O₂)(OH)₂]²⁻ + H₂O", "known_error": "We found too few measured constants of this sort to check it. As a rough guide, this is the check of our binding constants. Against 553 binding constants that were measured, or follow from measured constants, ωB97M-V's values with no outer waters were 9.3 powers of ten off on average (185% of their mean size), with a mean error of +9.3.", "log₁₀ K of exchange": {"ωB97M-V": 7.7, "PBE0-D3(BJ)": 8.8, "r²SCAN-D4": 9.3, "LC-ωPBE-D3(BJ)": 7.9, "CCSD(T)": 8.4}, "agreement": "The 5 methods agree in sign, and span 1.6, or 21% of ωB97M-V's value. They share the structures and the model of the water, whose errors aren't in that spread.", "in_another_continuum": {"ωB97M-V in C-PCM": 11.7}}], "free_energy's_parts_kJ_per_mol": {"ωB97M-V energy in a vacuum": -263.7, "ωB97M-V SMD solvation": 202.2, "B3LYP-D4 nuclear motion, with spin and symmetry": 17.6, "total with no outer waters": -43.9, "ωB97M-V change to the model with outer waters": 38.6, "total with 12 outer waters": -5.3}, "species": [{"species": "[SiO₂(OH)₂]²⁻", "spin": "singlet", "coordination_number": 4, "shape": "tetrahedral", "bonds_to_the_centre": [{"donor": "O", "B3LYP-D4_lengths_Å": [1.593, 1.598], "ωB97M-V_bond_orders": [1.0, 1.0]}, {"donor": "OH", "B3LYP-D4_lengths_Å": [1.719, 1.719], "ωB97M-V_bond_orders": [0.59, 0.59]}], "ωB97M-V_charges_e": {"Si": 1.77, "OH, on average": -0.59, "O, on average": -1.3}, "most_positive_proton": {"on": "O", "ωB97M-V_charge_e": 0.391, "B3LYP-D4_bond_length_Å": 0.967}, "ωB97M-V_levels_eV": {"highest filled": -8.659, "lowest empty": 0.927}, "ωB97M-V_dipole_D": 7.81, "ωB97M-V_SMD_solvation_energy_kJ_per_mol": -1032.9, "CCSD_T1_diagnostic": 0.0175, "B3LYP-D4_zero_point_energy_kJ_per_mol": 88.7, "symmetry_number": 2, "searched": {"relaxations by the learned potential": 264, "constitutions ranked by DFT": 9, "forms that DFT began to relax": 7}, "its_clusters_with_outer_waters": [{"hydrogen_bonds_given_to_the_outer_waters": 2, "hydrogen_bonds_taken_from_them": 8, "ωB97M-V_charge_on_them_e": -0.68, "B3LYP-D4_bonds_to_the_centre_Å": {"O": [1.605, 1.613], "OH": [1.678, 1.679]}, "ωB97M-V_chemical_potential_less_that_with_no_outer_waters_kJ_per_mol": -88.7}, {"hydrogen_bonds_given_to_the_outer_waters": 2, "hydrogen_bonds_taken_from_them": 8, "ωB97M-V_charge_on_them_e": -0.65, "B3LYP-D4_bonds_to_the_centre_Å": {"O": [1.605, 1.615], "OH": [1.678, 1.683]}, "ωB97M-V_chemical_potential_less_that_with_no_outer_waters_kJ_per_mol": -84.2}, {"hydrogen_bonds_given_to_the_outer_waters": 2, "hydrogen_bonds_taken_from_them": 8, "ωB97M-V_charge_on_them_e": -0.67, "B3LYP-D4_bonds_to_the_centre_Å": {"O": [1.61, 1.61], "OH": [1.667, 1.688]}, "ωB97M-V_chemical_potential_less_that_with_no_outer_waters_kJ_per_mol": -87.5}]}, {"species": "C₆H₆O₂", "spin": "singlet", "the_ligands'_movable_protons_are_on": {"phenolic O": 2}, "most_positive_proton": {"on": "O", "ωB97M-V_charge_e": 0.426, "B3LYP-D4_bond_length_Å": 0.97}, "ωB97M-V_most_negative_donor's_charge_e": -0.57, "ωB97M-V_levels_eV": {"highest filled": -8.312, "lowest empty": 1.026}, "ωB97M-V_dipole_D": 3.54, "ωB97M-V_SMD_solvation_energy_kJ_per_mol": -33.1, "CCSD_T1_diagnostic": 0.0114, "B3LYP-D4_zero_point_energy_kJ_per_mol": 284.4, "symmetry_number": 1, "searched": {"relaxations by the learned potential": 132, "constitutions ranked by DFT": 1, "forms that DFT began to relax": 2}, "its_clusters_with_outer_waters": [{"hydrogen_bonds_given_to_the_outer_waters": 2, "hydrogen_bonds_taken_from_them": 3, "ωB97M-V_charge_on_them_e": 0.05, "ωB97M-V_chemical_potential_less_that_with_no_outer_waters_kJ_per_mol": 5.6}, {"hydrogen_bonds_given_to_the_outer_waters": 2, "hydrogen_bonds_taken_from_them": 3, "ωB97M-V_charge_on_them_e": 0.03, "ωB97M-V_chemical_potential_less_that_with_no_outer_waters_kJ_per_mol": 10.7}, {"hydrogen_bonds_given_to_the_outer_waters": 2, "hydrogen_bonds_taken_from_them": 3, "ωB97M-V_charge_on_them_e": 0.04, "ωB97M-V_chemical_potential_less_that_with_no_outer_waters_kJ_per_mol": 4.7}]}, {"species": "[SiO(C₆H₄O₂)(OH)₂]²⁻", "spin": "singlet", "coordination_number": 4, "shape": "tetrahedral", "bonds_to_the_centre": [{"donor": "phenolic O of C₆H₄O₂", "B3LYP-D4_lengths_Å": [1.691], "ωB97M-V_bond_orders": [0.6]}, {"donor": "O", "B3LYP-D4_lengths_Å": [1.569], "ωB97M-V_bond_orders": [1.1]}, {"donor": "OH", "B3LYP-D4_lengths_Å": [1.651, 1.68], "ωB97M-V_bond_orders": [0.72, 0.66]}], "ωB97M-V_charges_e": {"Si": 1.85, "C₆H₄O₂": -1.43, "O": -1.24, "OH, on average": -0.59}, "most_positive_proton": {"on": "O", "ωB97M-V_charge_e": 0.406, "B3LYP-D4_bond_length_Å": 0.968}, "ωB97M-V_levels_eV": {"highest filled": -7.326, "lowest empty": 0.943}, "ωB97M-V_dipole_D": 14.1, "ωB97M-V_SMD_solvation_energy_kJ_per_mol": -833.0, "CCSD_T1_diagnostic": 0.0144, "B3LYP-D4_zero_point_energy_kJ_per_mol": 311.0, "symmetry_number": 1, "searched": {"relaxations by the learned potential": 528, "constitutions ranked by DFT": 34, "forms that DFT began to relax": 10}, "other_forms": [{"form": "[Si(C₆H₄O₂)(OH)₄]²⁻", "spin": "singlet", "shape": "trigonal bipyramidal", "donors": {"phenolic O of C₆H₄O₂": 1, "OH": 4}, "free_energy_above_it_with_no_outer_waters_kJ_per_mol": {"ωB97M-V": 10.4, "PBE0-D3(BJ)": 12.7, "r²SCAN-D4": 8.2, "LC-ωPBE-D3(BJ)": 12.9}}], "B3LYP-D4_harmonic_wavenumbers_cm⁻¹": "46 63 139 190 215 259 279 294 342 355 401 426 463 507 570 581 596 682 754 758 761 811 830 868 883 895 922 949 986 1050 1057 1107 1141 1207 1270 1275 1321 1330 1468 1510 1600 1629 2700 3155 3168 3173 3189 3819", "B3LYP-D4_atoms_Å": "Si 0.000 0.000 0.000; O -2.377 -0.018 -2.372; C -2.598 1.187 -1.881; C -3.274 2.189 -2.624; C -3.507 3.469 -2.113; C -3.070 3.808 -0.829; C -2.400 2.841 -0.066; C -2.169 1.559 -0.565; O -1.550 0.629 0.245; H -3.615 1.927 -3.630; H -4.032 4.207 -2.728; H -3.243 4.807 -0.422; H -2.048 3.072 0.944; O 0.421 -0.915 1.203; O -0.059 -0.691 -1.498; O 0.998 1.331 -0.232; H -0.970 -0.507 -1.923; H 1.320 1.742 0.583", "forms_compared_with_outer_waters": {"about": "Each is from its own search, and as DFT left it. Their free energies are by ωB97M-V and the learned potential's vibrations, and are unsure by about 10 kJ/mol. ", "forms": [{"form": "[SiO(C₆H₄O₂)(OH)₂]²⁻", "spin": "singlet", "shape": "tetrahedral", "donors": {"phenolic O of C₆H₄O₂": 1, "O": 1, "OH": 2}, "free_energy_kJ_per_mol": 0}, {"form": "[Si(C₆H₄O₂)(OH)₄]²⁻", "spin": "singlet", "shape": "trigonal bipyramidal", "donors": {"phenolic O of C₆H₄O₂": 1, "OH": 4}, "free_energy_kJ_per_mol": 27}]}, "its_clusters_with_outer_waters": [{"hydrogen_bonds_given_to_the_outer_waters": 1, "hydrogen_bonds_taken_from_them": 7, "ωB97M-V_charge_on_them_e": -0.53, "B3LYP-D4_bonds_to_the_centre_Å": {"phenolic O of C₆H₄O₂": [1.674], "O": [1.588], "OH": [1.648, 1.65]}, "ωB97M-V_chemical_potential_less_that_with_no_outer_waters_kJ_per_mol": -50.3}], "the_first_cluster's_B3LYP-D4_atoms_Å": "Si 0.000 0.000 0.000; O -1.888 -0.234 -2.739; C -2.464 0.848 -2.220; C -3.215 1.746 -3.012; C -3.807 2.890 -2.469; C -3.672 3.176 -1.106; C -2.937 2.300 -0.296; C -2.338 1.159 -0.834; O -1.644 0.312 0.000; H -3.317 1.524 -4.077; H -4.378 3.560 -3.117; H -4.133 4.067 -0.673; H -2.816 2.492 0.773; O 0.278 -1.191 1.013; O 0.379 -0.304 -1.574; O 0.793 1.394 0.386; H -0.459 -0.350 -2.155; H 1.252 1.455 1.270; O 2.095 1.418 2.730; H 1.546 0.733 3.178; H 2.895 0.927 2.409; O 4.286 0.526 -1.022; H 3.780 -0.216 -1.448; H 5.175 0.478 -1.404; O -2.389 -2.707 -1.787; H -2.210 -1.766 -2.060; H -1.636 -2.967 -1.211; O -2.321 -3.912 -4.220; H -2.309 -3.536 -3.300; H -1.425 -4.252 -4.363; O 2.770 -1.411 -2.190; H 2.727 -2.286 -1.744; H 1.876 -1.017 -2.028; O 0.345 -0.571 3.596; H 0.772 -1.311 4.051; H 0.273 -0.858 2.637; O 4.189 -0.045 1.695; H 3.703 -0.907 1.663; H 4.271 0.208 0.745; O 2.647 -2.298 1.595; H 1.780 -1.859 1.373; H 2.795 -2.900 0.840; O -2.468 -1.205 -5.180; H -2.429 -2.163 -4.978; H -2.273 -0.778 -4.301; O 0.027 3.709 -0.930; H -0.935 3.591 -0.975; H 0.335 2.909 -0.444; O 2.392 -3.815 -0.805; H 1.418 -3.824 -0.624; H 2.612 -4.699 -1.136; O -0.244 -3.488 -0.134; H -0.077 -2.628 0.371; H -0.562 -4.122 0.527"}], "run_times": ["a search by a learned potential (OrbMol-v2, with a cheap continuum), with single points by B3LYP-D4 in C-PCM water in PySCF, 4 runs (3 to 24 atoms): 18 to 475 s each on 8 vCPUs (AMD EPYC, Intel Xeon).", "relaxation of the likeliest forms by B3LYP-D4 in C-PCM water, in PySCF, 4 runs (3 to 14 atoms): 17 to 113 s each on 4 vCPUs (AMD EPYC).", "a search by a learned potential (OrbMol-v2, with a cheap continuum), with single points and forces by B3LYP-D4 in C-PCM water in PySCF, 3 runs (13 to 24 atoms): 115 to 636 s each on 8 vCPUs (AMD EPYC).", "vibrations by B3LYP-D4 in C-PCM water, in PySCF, 3 runs (3 to 14 atoms): 5 to 352 s each on 4 vCPUs (AMD EPYC).", "def2-TZVPD single points in PySCF, in four functionals in SMD water, and in ωB97M-V also in C-PCM and a vacuum, 9 runs (3 to 21 atoms): 11 to 941 s each on 4 vCPUs (AMD EPYC).", "a search for forms with more bound waters by a learned potential (OrbMol-v2, with a cheap continuum), with single points by B3LYP-D4 in C-PCM water in PySCF, 2 runs (13 to 24 atoms): 33 to 73 s each on 8 vCPUs (AMD EPYC).", "a search of outer waters by a learned potential (OrbMol-v2, with a cheap continuum), 8 runs (43 to 57 atoms): 693 to 1,450 s each on 32 vCPUs (AMD EPYC, Intel Xeon).", "relaxation with outer waters by B3LYP-D4 in C-PCM water, in PySCF, 8 runs (43 to 57 atoms): 470 to 1,036 s each on 16 vCPUs (AMD EPYC).", "vibrations with outer waters by B3LYP-D4 in C-PCM water, in PySCF, 11 runs (43 to 54 atoms): 1,084 to 2,438 s each on 32 vCPUs (AMD EPYC, Intel Xeon).", "def2-TZVPD single points in PySCF, in three functionals in SMD water, 6 runs (43 to 50 atoms): 539 to 996 s each on 16 vCPUs (AMD EPYC, Intel Xeon).", "relaxation of the likeliest forms by B3LYP-D4 in C-PCM water, in PySCF, 2 runs (21 atoms): 53 to 469 s each on 8 vCPUs (Intel Xeon).", "vibrations by B3LYP-D4 in C-PCM water, in PySCF, 2 runs (18 to 21 atoms): 253 to 384 s each on 16 vCPUs (AMD EPYC).", "def2-TZVPD single points in PySCF, in three functionals in SMD water, 2 runs (54 to 57 atoms): 808 to 832 s each on 32 vCPUs (AMD EPYC)."]}